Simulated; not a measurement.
{"formula": "Bi3CoO6", "space_group": "Cmc2_1", "property": "effective masses", "method": {"name": "r²SCAN+U without spin–orbit coupling or phonons, as the bare bands' conductivity masses, averaged over each edge's carriers at 300 K", "program": "The DFT code and BoltzTraP2 26.3.1"}, "notes": ["A carrier's mass is the harmonic mean over directions.", "The distance to the next band is the least at one k-point, among the states within 0.1 eV of the edge.", "Spin–orbit coupling on its heavy atoms can change the masses markedly.", "The moments are held in their order, which a real crystal may have lost at 300 K. Another order, even of nearly the same energy, can halve or double a heavy mass.", "Values are capped at 50 mₑ. A heavier mass is only rough, and the interpolation's noise can make it far too light.", "These masses can depend strongly on the U, and with the same U two codes differed by a quarter in one of our tests. Real carriers in such a crystal may hop as small polarons, which are left out.", "The remaining notes are on the crystal's structure and ground state.", "In our tests on oxides, the gap in r²SCAN with a U missed measured ones by 0.5 eV on average, and was about as often too wide as too narrow.", "r²SCAN+U can choose the wrong magnetic order, or give one to a crystal that really has none."], "caution": "Some of these results are doubtful; see the notes after them.", "structure": {"cell": {"a": 9.57, "b": 11.808, "c": 5.444}, "sites": [["Bi", "4a", 0, 0.1018, 0], ["Bi", "8b", 0.1961, 0.3799, -0.0078], ["Co", "4a", 0, 0.3104, 0.5412], ["O", "4a", 0, 0.2722, 0.2207], ["O", "4a", 0, 0.4377, 0.7292], ["O", "8b", 0.1499, 0.0352, 0.2621], ["O", "8b", 0.1648, 0.248, 0.7051]], "relaxed_in": "r²SCAN+U (U = 2.3 eV on Co)", "starting_structure": "a calculated one from the Alexandria database"}, "values": {"electron_mass_mₑ": 6.7, "electron_masses_by_direction_mₑ": {"along c": 3.0, "along a": 9.1, "along b": "over 50"}, "electron_density_of_states_mass_mₑ": 5.5, "effective_density_of_conduction_states_at_300_K_per_cm3": 3.3e+20, "distance_to_the_next_conduction_band_of_its_spin_eV": 0.01, "hole_mass_mₑ": 4.7, "hole_masses_by_direction_mₑ": {"along c": 1.9, "along a": 14, "along b": 45}, "hole_density_of_states_mass_mₑ": 8.5, "effective_density_of_valence_states_at_300_K_per_cm3": 6.2e+20, "distance_to_the_next_valence_band_of_its_spin_eV": 0.0}, "ground_state": {"method": "r²SCAN+U", "program": "dft", "energy_above_hull_meV_per_atom": 89, "magnetic_order": "antiferromagnetic"}, "notes_on_the_results": {"notes": ["Electrons: 2.96 mₑ along c, 9.10 along a and 680 along b, with a harmonic mean of 6.68. Their density-of-states mass, with all bands and valleys, is 5.52 mₑ. At the edge's own wavevector, the next band of its spin lies 0.12 eV higher. Among the states within 0.1 eV of the edge, that vertical distance falls to about 0.01 eV.", "Two bands of one spin meet at the valence top.", "The gap of these bands, 1.41 eV, is well under HSE06's, 2.50, but HSE06 can overstate the gaps of such compounds, so either may be the nearer.", "The magnetic cell is twice as large as the crystal's primitive cell. That folds the bands, so the next band can be the same one, brought from another wavevector."], "on_the_method": {"known_error": "We have no test on magnets or on bands as narrow as its electrons' and holes', whose masses depend strongly on the functional and the U, and whose real carriers often hop as small polarons."}}, "run_times": {"this_property": ["r²SCAN+U single point with band energies, 8 runs (40 atoms, 60 k-points, spin-polarised): from 53 s (bands at 1 k-point) to 6.0 min (bands at 160 k-points) on 16 vCPUs (AMD EPYC), summing to 29 min.", "BoltzTraP2, band interpolation and Boltzmann transport (40 atoms, 18 bands, 193 irreducible k-points): 6 s on 4 vCPUs (AMD EPYC).", "Together these used 7.7 vCPU-hours."]}}